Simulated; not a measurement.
{"formula": "Sc3Zr3IrTe2", "space_group": "P-62m", "property": "phonon-limited electrical resistivity", "method": {"name": "An attempt at harmonic phonons and their coupling to the electrons by linear response in r²SCAN, without spin–orbit coupling, and then at the Boltzmann equation, whose result our own script scales to the converged plasma energy", "program": "dft", "known_error": "In our tests, several metals that have been made had an imaginary phonon in PBEsol, and of the 48 that didn't, three had one in r²SCAN."}, "notes": ["The DFT code relaxed the crystal again in r²SCAN, where its volume is the same. Linear response gave its harmonic phonons and their coupling to the electrons, on a mesh that stands for a supercell 11 Å wide. The electrons' smearing of 0.4 eV, with which the phonons were calculated, can hide a weak charge-density wave. For the sums over the Fermi surface, the phonons and their coupling were interpolated onto a much denser mesh.", "Spin–orbit coupling is left out, which may matter with Ir."], "caution": "Some of these results are doubtful; see the notes after them.", "values": {"resistivity_300K_microohm_cm": null}, "structure": {"cell": {"a": 7.872, "c": 3.707}, "sites": [["Sc", "3f", 0.3984, 0, 0], ["Zr", "3g", 0.7537, 0, 0.5], ["Ir", "1a", 0, 0, 0], ["Te", "2d", "1/3", "2/3", 0.5]], "relaxed_in": "r²SCAN", "starting_structure": "a calculated one from the Open Quantum Materials Database"}, "ground_state": {"method": "r²SCAN", "program": "dft", "energy_above_hull_meV_per_atom": 21, "magnetic_order": "none"}, "notes_on_the_results": {"notes": ["No value is given. In r²SCAN it has an imaginary harmonic phonon, of 2.8i meV at q = (0.5, 0, 0.5) in the reciprocal axes of the cell that is given. The crystal may distort, or be held by its atoms' own motion, or the functional may be wrong. A mode this small can also come from too few k-points. In that phonon, Ir has 49% of the atoms' mean square displacement and Zr 41%. That displacement is 50% along c and 50% in the plane of a and b. Of the mean square motion between Ir and its nearest neighbours (Zr), 7% is along the bonds and the rest across them. There were 2 runs, in which the phonons' mesh, the k-points and the Fermi surface's mesh stood for supercells of the following widths. At 11, 33 and 89 Å, some phonons came out imaginary between the calculated wavevectors, and λ was 0.52. At 15, 30 and 104 Å, a calculated phonon was imaginary, at 2.8i meV. The last run that gave numbers is the one at 11, 33 and 89 Å.", "The run's numbers follow all the same. They may be far off.", "By the Boltzmann equation, phonons give a perfect crystal 85.3 μΩ cm at 300 K, as the inverse of its mean conductivity. It is 181 in the plane of a and b, and 41.5 along c.", "Carriers, in r²SCAN: a plasma energy of 2.90 eV, 0.67 states per eV per atom at the Fermi level, and a root mean square speed of 0.33 × 10⁶ m/s. The plasma energy is a root mean square over directions. It is 1.76 in the plane of a and b, and 4.36 along c.", "Scattering: λ = 0.52, and λ_tr = 0.63 with each collision counted by how much it turns the current. Half of λ_tr comes from phonons under 12.3 meV. The lifetime, by Drude's formula, is 6.83 fs.", "In μΩ cm, the resistivity is 1207 λ_tr over the square of the plasma energy in eV, times 0.97 for how fully 300 K excites the phonons, and times 0.97 for the rest: the current favours the states that scatter least, and the bands change within kT of the Fermi level. With only the temperature and the phonons' excitation changed, as in Ziman's formula, it rises by 0.351% per K at 300 K, and falls to 16.0 μΩ cm at 77 K, where that formula errs high. Half of the resistivity at 77 K comes from phonons under 7.5 meV.", "The mean free path, weighted by the current, is 2.62 nm. That is so short that a real crystal's resistivity would begin to saturate, below this value. A square wire 8 nm wide along c, the best of three directions at right angles, would have 46.1 μΩ cm, if its walls scatter every electron diffusely. Wires in other directions may differ: in our two tests on cubic metals, they gave up to 7% more in NiAl, and about twice as much in ReO₃.", "By Drude's formula, the resistivity is scaled from the plasma energy on the Fermi surface's mesh to the converged one. The mean free path isn't scaled, and its change with the mesh isn't given. With an eighth of the points on the mesh for the Fermi surface, the resistivity comes out within 1%, and the wire's differs by 1%. The full mesh's density of states is within 3% of the converged one. These numbers are from the run at 11, 33 and 89 Å. At q = (0, 0, 0.5) and q = (0.5, 0, 0.5) in the reciprocal axes of the cell that is given, where a distortion would double the primitive cell, the phonons are merely interpolated, so an instability there could be missed. The usual correction of the interpolated phonons, from a finer mesh of k-points, couldn't be had, so they are interpolated plainly, which can put λ a fifth or more off."]}, "run_times": {"this_property": ["r²SCAN single point, 2 runs (9 atoms): 9 s (54 k-points) and 25 s (637 k-points) on 4 vCPUs (Intel Xeon).", "r²SCAN relaxation (9 atoms, 250 k-points, 4 steps): 24 s on 4 vCPUs (Intel Xeon).", "r²SCAN DFPT electron–phonon coupling with its ground state, Boltzmann resistivity and Eliashberg equations (9 atoms, 324 k-points, 12-point q-mesh, 6,144-point fine k- and q-mesh): 8.4 min on 60 vCPUs (Intel Xeon).", "r²SCAN DFPT electron–phonon coupling with its ground state, Boltzmann resistivity and Eliashberg equations, stopped early after an imaginary phonon (9 atoms, 128 k-points, 16-point q-mesh): 2.6 min on 60 vCPUs (Intel Xeon).", "Together these used 11 vCPU-hours."]}}